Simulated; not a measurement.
{"formula": "Y2ScPdO", "space_group": "P4/mmm", "property": "optical response and colour of a metal", "method": {"name": "r²SCAN", "program": "dft", "known_error": "In our tests on 21 metals, its reflectance near 633 nm missed the measured one by 4 percentage points in the median, but by 19 to 28 in copper, TiN and AuAl₂, and in an earlier test by 38 in VN."}, "notes": ["The spectrum is that of independent particles, without local fields or spin–orbit coupling. The free electrons' damping isn't calculated, but taken as 0.1 eV. The transitions between bands are smeared by 0.1 eV, and their lifetimes, which would smooth peaks and dips, are left out.", "A reflectance is a flat surface's at normal incidence, and the colour is that of its mirror reflection in daylight. They and ε are means over polarisations. The film is free-standing and has that mean ε, and the sunlight is AM1.5G. The sphere is far smaller than the wavelength, and a value for a range is a mean over photon energy. The dip is the lowest clear local minimum from 390 to 750 nm, and its place is only rough.", "The lowest plasmon is taken as the first energy at which ε₁ rises through zero with an ε₂ under 2, or under 5 if that zero is sharp. The strongest peak of energy loss can lie far higher. Over 8 eV ε₁ often grazes zero, so the plasmon can be many eV wide, and another zero could have counted. Its energy hasn't been tested against measurement."], "values": {"unscreened_plasma_energy_of_free_electrons_eV": 3.65, "least_unscreened_plasma_energy_over_polarisations_eV": 3.0, "polarisation_of_plasmon_and_onset": "along c", "lowest_plasmon_eV": 9.53, "interband_onset_eV": null, "reflectance_percent": {"450 nm": 37, "550 nm": 54, "633 nm": 45, "650 nm": 43}, "permittivity_at_633_nm": {"ε1": 5.2, "ε2": 15}, "dip_in_reflectance": {"wavelength_nm": 420, "reflectance_percent": 31}, "interband_ε2": {"0.5 eV": 28, "0.75 eV": 27, "1 eV": 21, "1.25 eV": 16, "1.5 eV": 13, "2 eV": 16, "3 eV": 7.4, "5 eV": 5.7}, "colour_CIELAB": {"L*": 77, "a*": -11, "b*": 15, "C*": 19}, "sunlight_absorbed_by_an_opaque_piece_percent": 50, "daylight_through_a_10_nm_film_percent": 30, "width_of_hyperbolic_range_eV": 0.0, "absorption_of_a_small_sphere_in_water_um2_per_um3": {"400 to 700 nm": 22, "700 to 1350 nm": 8.9}, "mean_interband_ε2_from_800_to_2500_nm": 20}, "structure": {"cell": {"a": 4.8, "c": 4.176}, "sites": [["Y", "2e", 0, 0.5, 0.5], ["Sc", "1a", 0, 0, 0], ["Pd", "1c", 0.5, 0.5, 0], ["O", "1b", 0, 0, 0.5]], "relaxed_in": "r²SCAN", "starting_structure": "a calculated one from the Alexandria database"}, "ground_state": {"method": "r²SCAN", "program": "dft", "energy_above_hull_meV_per_atom": 119, "magnetic_order": "none"}, "notes_on_the_results": {"notes": ["The free electrons' plasma energy is 3.65 eV (3.0 across c and 4.7 along c). The plasmon is given for light polarised along c, where the crystal conducts best. That polarisation's ε₁ first rises through zero at 1.52 eV, but with an ε₂ of 9.8 that is too damped to count as a plasmon. The lowest zero that is sharp, or has little loss, is the plasmon at 9.53 eV.", "Up to 8 eV, the mean ε₂ of the transitions between bands has local peaks of 18 at 2.1 eV and 11 at 3.3 eV. For light polarised along c, the ε₂ of the transitions between bands is already over 1 at 0.3 eV, the lowest energy that is looked at, so no onset is given. A clear window, in which it stays under 1 just above the plasmon, is looked for only where the plasmon lies under 5 eV.", "At 633 nm, depending on the polarisation, it reflects 46% across c and 43% along c, a contrast of 3 points.", "Between 0.5 and 5 eV, a small sphere of it in water absorbs with its most prominent peak at 2.73 eV, where its cross-section for each volume is 34 μm² per μm³ and ε is −0.22 + 6.2i for the polarisation that absorbs most. By 5 eV that cross-section has risen further, to 60. The sphere's plasmon needs ε₁ near −3.5 and a small ε₂.", "From 3.12 eV to 3.53 eV, ε₁ is negative for one polarisation and positive for another, and that is the widest of several such stretches. But to count as hyperbolic it has to be larger in size than ε₂ in both, and no such range is 0.05 eV wide. Within that stretch it comes nearest at 3.30 eV, where ε is 2.7 + 11i across c and −2.6 + 10i along c."]}, "run_times": {"this_property": ["r²SCAN single point with independent-particle optics (5 atoms, 600 k-points, 150-point k-mesh for the optics, 79 bands, k·p interpolation between the k-points): 19 s on 4 vCPUs (AMD EPYC)."]}}